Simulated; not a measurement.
{"property": "core-level binding energies and their shifts (XPS)", "surface": "α-cristobalite SiO₂(101) with 4.9 single silanols per nm²", "species": "H2O (water), adsorbed whole. No atom of it is within bonding distance of the surface. It donates 1 hydrogen bond and accepts 2 hydrogen bonds.", "structure_from": "r²SCAN+rVV10 in our DFT code relaxed it, after a search with a learned potential. It's the lowest structure found in which the adsorbate stays whole, and its reactions, which may lead lower, weren't searched for. In that functional it lies at -0.74 eV from the clean slab and the free adsorbate.", "series": ["Core levels after adsorption of the hydrides of C, N, O and F on α-cristobalite SiO₂(101) with 4.9 single silanols per nm², changing the element", "Core levels after adsorption of the hydrides of group 16 on α-cristobalite SiO₂(101) with 4.9 single silanols per nm², changing the element", "Core levels after adsorption of water and the alcohols, ROH, on α-cristobalite SiO₂(101) with 4.9 single silanols per nm², changing the group R", "Core levels after adsorption of OHx on α-cristobalite SiO₂(101) with 4.9 single silanols per nm², changing the number of H", "Core levels after adsorption of oxidants on α-cristobalite SiO₂(101) with 4.9 single silanols per nm², changing the oxidant", "Core levels after adsorption of H2O on hydroxylated crystalline oxides, changing the oxide", "Core levels after adsorption of H2O on hydroxylated SiO₂, changing its form and face", "Core levels after adsorption of H2O on the metals, nitrides and oxides that meet in selective deposition, changing the surface", "Core levels after adsorption of H2O on α-cristobalite SiO₂(101), changing how the surface is ended"], "slab": "The slab was cut from the bulk crystal, with two sheets of tetrahedra. Its lowest layers are held at the bulk's places, and their cut bonds are capped with H. Its top was annealed with the learned potential PET-MAD-S 1.6, and r²SCAN+rVV10 then chose among several forms. Here its cell has 65 O, 32 Si and 18 H in all, on 1.63 nm², which makes 0.61 of the added species per nm².", "definition": "A binding energy is the energy that takes one electron out of that atom's core shell, with the other electrons relaxed and the nuclei held, as in the main line of an X-ray photoelectron spectrum (XPS). It counts from the clean face's vacuum level, with the substrate's own lines held where they are on the clean face, as spectra are aligned in practice. A measured spectrum counts from the sample's Fermi level, and so lies several eV lower, so it's the distances between the lines here, the substrate's included, that compare with one. A shift is this line less the other, so that a positive one is a higher binding energy. Its initial-state part is the change in the depth of the shell's Kohn–Sham level without a hole, and its final-state part is the rest, which is negative where the hole is better screened. Satellites, multiplets and vibrations are left out.", "method": "Plane-wave PAW DFT in VASP 6.6.1, in r²SCAN, HSE06 and PBEsol, all on that one structure, with a cutoff of 450 eV, real-space projectors, Gaussian smearing of 0.05 eV, the Γ point, and the Coulomb kernel cut off across the vacuum. The PAW files are O, Si_GW and H. Each energy is the difference of two self-consistent total energies, with and without the hole (ΔSCF). The hole is spherical and has no spin, and the rest of the core is frozen. The runs have no spin. The electron leaves the slab. Our own classical correction turns the thin slab, with a hole in every cell, into a thick solid with one hole. It treats the hole as a charge in a layered dielectric (after Komsa and Pasquarello, Phys. Rev. Lett. 110, 095505, 2013), whose permittivity is the slab's own answer to a field in r²SCAN. With a hole the bands' fillings are held, with few or no empty bands, so VASP's warnings of too few bands and of their order are expected. The energy is minimised until a step gains under 3 meV, or for at most 16 steps (twice, if those still gain over 30), in PBEsol from the ground state's orbitals, and then in each other functional from the last one's. That aims at the state which grows out of the ground state, though where the hole pulls an empty level down, electrons can drift into it. Charges are Bader's, from critic2, and count the hole's own. They're only a rough guide to a shift, since a hole makes its atom's basin swell, and the border between two atoms of one element moves easily. So a species' gain of Bader electrons overstates what the hole draws from the slab, most of all where its atom is bonded to the surface. A bond here is a distance within about 0.4 Å of the sum of two covalent radii.", "scale": "The calculation gives only differences, so each functional is made to match one measured line of each element, which no shift depends on: O 1s at 539.9 eV in H2O gas (as given by Ozaki et al., 2016); Si 2p3/2 at 107.1 eV in SiH4 gas (our estimate from the 107.3 eV that Ozaki et al., 2016 give for Si 2p, which we take for the doublet's centre).", "known_errors": "Our lab check was on OH, water and small molecules on oxides, half of them on TiO₂. r²SCAN missed 14 measured shifts between two lines of one element in one sample by 0.30 eV on average, or 11% of their mean size (HSE06 by 0.31 eV and PBEsol by 0.29 eV), and by 1.1 at most, and had the right sign in 14 of the 14 of 0.2 eV or more. It missed 4 distances between lines of unlike elements by 0.34 eV on average, or 0.16% (HSE06 by 0.26 eV and PBEsol by 0.53 eV), and by 0.5 at most. That met our own marks. It had no case like this one, with such a species on this sort of substrate, so these values' errors may be larger. On the molecules by which we chose the PAW files, r²SCAN's shifts differed on average from those of all-electron PySCF, whose whole core relaxes, by 0.03 eV for O (2%; 8 molecules; 0.05 eV in the final-state part alone) and 0.18 eV for Si (7%; 6 molecules; 0.11 eV in the final-state part alone). In tests on a few insulators and semiconductors, a line moved by 0.03 eV on average and 0.16 at most with the holes twice as far apart, at the same coverage (21 holes, in PBEsol); by 0.03 eV on average and 0.10 at most with a thicker slab (9 holes, in PBEsol); by 0.01 eV on average and 0.08 at most with a finer k-mesh (15 holes, in PBEsol); by 0.03 eV on average and 0.13 at most with a cutoff of 600 eV and exact projectors (9 holes, in r²SCAN). Between our thin slabs of one compound, the distance of the substrate's own lines from each other varies by up to about 0.4 eV (0.7 in SrTiO₃). No shift of a surface species from a free molecule was checked against measurements, and such a one also has the error of the face's vacuum level. The lines are for this coverage, and include the field of the species in the other cells. In three PBEsol tests outside metals, a quarter of the coverage moved a line by 0.14 to 0.37 eV, or 14 to 27% of the species' change to the vacuum level. A line also depends on its structure: bonds 0.02 Å shorter moved one molecule's Hf 4f by 0.22 eV.", "substrate": {"about": "Its own lines are of a hole on one atom near the clean slab's middle, which is only 4 Å under its outermost atoms, moved by their initial-state shifts to the mean of that element's atoms there.", "binding_energy_eV": {"Si 2p3/2": {"r²SCAN": 108.64, "HSE06": 108.69, "PBEsol": 108.4}, "O 1s": {"r²SCAN": 537.97, "HSE06": 537.95, "PBEsol": 537.94}}, "electronic_permittivity_in_the_slab's_middle_in_r²SCAN": 2.2, "change_of_the_vacuum_level_from_the_clean_face's_in_r²SCAN_eV": -0.35}, "lines": [{"line": "O 1s", "atom": "O1", "which_is": "O in H2O (which has no bond to the surface), bonded to 2 H", "atoms_like_it_with_itself": 1, "bond_lengths_ang": {"H": [0.96, 0.98]}, "hydrogen_bonds": ["accepted from O, 1.85 Å from the H", "accepted from O, 1.80 Å from the H", "donated to O, 1.80 Å from the H"], "height_over_the_clean_face's_outermost_heavy_atom_ang": 1.0, "binding_energy_eV": {"r²SCAN": 539.8, "HSE06": 539.79, "PBEsol": 539.76}, "shifts": [{"from": "the substrate's own line", "eV": {"r²SCAN": 1.83, "HSE06": 1.84, "PBEsol": 1.82}, "initial-state_part_in_r²SCAN_eV": 0.77, "final-state_part_in_r²SCAN_eV": 1.06}, {"from": "free H2O's O bonded to 2 H", "eV": {"r²SCAN": -0.1, "HSE06": -0.11, "PBEsol": -0.14}, "initial-state_part_in_r²SCAN_eV": 1.35, "final-state_part_in_r²SCAN_eV": -1.45}], "in_r²SCAN": {"bader_charge_without_and_with_the_hole_e": [-1.28, null], "species'_gain_of_bader_electrons_with_the_hole": 0.14, "correction_for_the_hole's_images_already_included_eV": 2.17}}], "agreement_of_the_functionals": {"shifts_whose_sign_they_agree_on": 1, "shifts_whose_sign_they_disagree_on": 0, "other_shifts_within_0.1_eV_of_zero_in_one_or_more": 1, "their_mean_span": "0.03 eV, or 4% of the shifts' mean size"}, "clean_face's_top_atoms'_binding_energies_in_r²SCAN_eV": ["O bonded to H and Si, 0.3 Å deep: 538.52", "O bonded to 2 Si, 1.3 Å deep: 538.13", "O bonded to 2 Si, 1.9 Å deep: 538.04", "O bonded to 2 Si, 2.9 Å deep: 537.98"], "structure": {"about": "In Å, with z along the outward normal. The atoms with lines are numbered, and the rest of the species and the slab's nearest atoms follow.", "cell_ang": [[12.857, 0.0, 0.0], [-2.052, 12.692, 0.0], [0.0, 0.0, 21.0]], "atoms": ["O1 0.00 0.00 0.00", "H 0.52 -0.70 -0.44", "H 0.06 -0.18 0.94", "O 1.76 -1.69 -1.29", "H 1.05 1.35 -0.58", "H -1.39 0.97 -0.73", "H 2.66 -1.50 -1.00", "O 1.72 1.99 -0.87", "O -1.93 1.51 -1.33", "O -1.26 -0.51 -2.91", "Si 1.62 -2.30 -2.82", "O 0.09 -2.69 -3.08"]}, "run_times": ["the ground state of a slab in VASP, in PBEsol and then r²SCAN and then HSE06, with its answer to a field (115 atoms): 1,003 s on 16 vCPUs (Intel Xeon).", "a core hole of a slab in VASP, in PBEsol and then r²SCAN and then HSE06 (115 atoms): 1,198 s on 16 vCPUs (AMD EPYC)."]}